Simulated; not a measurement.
{"formula": "Hg2SnSiAs4", "space_group": "I-4", "property": "vacancy", "of": {"defect": "Sn vacancy", "charge": 0}, "method": {"name": "r²SCAN+rVV10 supercell, relaxed in a fixed cell", "program": "dft", "known_error": "In 25 pure metals the vacancy's energy was 0.3 eV from the measured one on average and up to 1.1 eV off; no alloy or metallic compound was checked, and of magnetic compounds only two oxides, whose O vacancies were 0.3 and 0.9 eV too high."}, "notes": ["It is in a supercell of 64 atoms that repeats every 12.0 Å.", "In the compound the chemical potential of Sn is at most its element's, and wherever it is lower, the vacancy costs less by as much.", "The values leave out spin–orbit coupling."], "caution": "Some of these results are doubtful; see the notes after them.", "values": {"formation_energy_with_its_atom_put_in_its_element_eV": 3.07, "the_same_with_no_atom_moved_eV": 3.9, "element_as": "grey Sn (space group Fd-3m)", "change_of_net_moment_muB": 0.0}, "structure": {"cell": {"a": 5.995, "c": 11.52}, "sites": [["Hg", "2a", 0, 0, 0], ["Hg", "2c", 0, 0.5, 0.25], ["Sn", "2b", 0, 0, 0.5], ["Si", "2d", 0, 0.5, 0.75], ["As", "8g", 0.2289, 0.2697, 0.6332]], "relaxed_in": "r²SCAN+rVV10", "starting_structure": "a calculated one from the Open Quantum Materials Database"}, "ground_state": {"method": "r²SCAN+rVV10", "program": "dft", "energy_above_hull_meV_per_atom": 31, "magnetic_order": "none"}, "notes_on_the_results": {"notes": ["Relaxing moves the nearest atoms: 4 As by 0.46 Å inwards. The distances that shorten by 0.4 Å or more, to under 3.6 Å, are 2 As–As from 4.24 to 3.36 Å and 4 As–As from 4.29 to 3.59 Å.", "The defect shifts the Fermi level of so small a cell, so the energy can lie 0.5 eV above a lone defect's.", "A learned potential (PET-OMat) gave DFT its first guess, and found no other low minimum by pushing the atoms around this vacancy. From the undistorted crystal, DFT reached the same energy.", "The remaining notes are on the crystal's structure and ground state.", "The ground state's bands, in r²SCAN+rVV10, touch or overlap only slightly, and that functional can close a real gap."]}, "run_times": {"this_property": ["The learned potential PET-OMat, relaxations of a supercell with a vacancy (63 atoms, 1 defect position): 26 s on 16 vCPUs (AMD EPYC).", "r²SCAN+rVV10 relaxation in a fixed cell (63 atoms, 9 k-points, 5 steps): 37 s on 16 vCPUs (AMD EPYC).", "r²SCAN+rVV10 relaxation in a fixed cell, 2 runs (9 k-points): 4.6 min (64 atoms, 5 steps) and 11 min (63 atoms, 7 steps) on 4 vCPUs.", "r²SCAN+rVV10 single point, 3 runs (63 atoms, 9 k-points, spin-polarised): 5 s each on one H100 GPU, summing to 15 s.", "r²SCAN+rVV10 single point, 4 runs: from 18 s (8 atoms, 72 k-points) to 12 min (63 atoms, 9 k-points, spin-polarised) on 4 vCPUs, summing to 19 min.", "Together these used 2.6 vCPU-hours and 15 s of an H100.", "Its runs, timed or not, include those on the perfect crystal, but not any shared ones behind its element's energy."]}}